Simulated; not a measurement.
{"formula": "Ga5As3S3", "space_group": "Pmm2", "property": "point defect", "of": {"defect": "As on S's site", "site": ["S", "2h", 0.5, 0.3401, 0.2738]}, "method": {"name": "HSE06 supercell at one k-point, with the atoms held where r²SCAN left them after a search in PBEsol, and corrected for its size", "program": "VASP 6.6.1, with our DFT code for the band gap and the permittivities, and pydefect 0.10.1 for the correction", "known_error": "This sort of defect wasn't checked systematically, but donors' levels deeper than 0.1 eV were 0.3 eV from measured ones on average, and anion vacancies' 0.5 eV; it binds localised holes less deeply than our study in r²SCAN, by up to 2 eV in the widest gaps."}, "notes": ["Only the nearest neighbours are listed, so longer bonds may be left out.", "The remaining notes are on the crystal's structure and ground state.", "The gap in r²SCAN is typically 20 to 30% too narrow, by our tests."], "structure": {"cell": {"a": 3.884, "b": 11.606, "c": 5.577}, "sites": [["Ga", "1a", 0, 0, 0], ["Ga", "2g", 0, 0.3454, 0.0274], ["Ga", "2h", 0.5, 0.1748, 0.5042], ["As", "1c", 0.5, 0, 0.2597], ["As", "2g", 0, 0.1767, 0.7627], ["S", "1b", 0, 0.5, 0.7964], ["S", "2h", 0.5, 0.3401, 0.2738]], "relaxed_in": "r²SCAN", "starting_structure": "a calculated one, made by putting other elements into a structure from the Materials Project or the Crystallography Open Database and relaxing it with the learned potential PET-OMat"}, "values": {"host_band_gap_eV": 1.71, "stable_charges": [0, -1], "further_charges_may_be_stable": true, "transition_levels": [{"charges": "0/-1", "above_valence_band_eV": 0.43, "below_conduction_band_eV": 1.28}]}, "ground_state": {"method": "r²SCAN", "program": "our DFT code", "energy_above_hull_meV_per_atom": 20, "magnetic_order": "none"}, "notes_on_the_results": {"notes": ["Charges from +1 to −1 were calculated, in a supercell of 55 atoms whose images lie 9.6 Å apart. There, at one mean-value k-point, away from Γ, VASP relaxed ten defect structures with PBEsol, and then, with r²SCAN, the best at each charge that the defect held. A relaxation stops, often at its first step in the second functional, once it is predicted to gain under 4 meV more in the first or 8 meV in the second, and that gain is counted. One that runs out of steps may have up to 50 meV left. The size correction (after Kumagai and Oba) uses a static permittivity of 10.2 to 12.7 by axis. Of two sites it is on the one that is lowest at a charge of −1, by 1.05 eV in PBEsol. Its other charges were started only there, and on another site its levels may differ.", "VASP then ran HSE06 on two of the defect's structures and on the perfect cell, with the atoms held. Those are the states that were stable in r²SCAN or might become so, and the hybrid hasn't tested any other charge. The valence-band top is the perfect cell's highest level, moved by r²SCAN's step from its k-point to the true top, and the gap of 1.7 eV is HSE06's by our DFT code.", "As the Fermi level rises through the gap, the defect's charge goes from 0 to −1. (0/−1) lies 0.43 eV above the valence-band top and 1.28 eV below the conduction-band bottom. No positive state was found to be stable in the gap (but no starting structure put a second hole into the first one's distortion).", "Counting from the valence-band top, the study from r²SCAN's energies, in the same gap, has (0/−1) at 0.46 eV. That study's energy at a charge of 0 isn't plain r²SCAN's, whose self-interaction tends to spread a carrier. The trapped hole's energy is taken from its orbital, as calculated in the same structure without that carrier.", "At a charge of −1, it has 3 Ga at 2.38 to 2.43 Å, where S had 3 Ga at 2.31 to 2.38 Å, and lies 0.4 Å off the site. At a charge of 0, with one unpaired electron and 66% of the atoms' spin on one As, it has 3 Ga at 2.40 to 2.45 Å, where S had 3 Ga at 2.31 to 2.38 Å.", "With self-interaction taken out, the study in r²SCAN traps a hole 0.46 eV from the valence-band top, at a charge of 0. Methods can differ by half an eV or more on such a carrier, even on one structure."]}, "run_times": {"this_property": ["Our DFT code, r²SCAN single point (11 atoms, 32 k-points): 12 s on 4 vCPUs (Intel Xeon).", "Our DFT code, HSE06 single point with band energies (11 atoms, 64 k-points, bands at 4 k-points): 1.8 min on 16 vCPUs (AMD EPYC).", "Our DFT code, r²SCAN single point with band energies (11 atoms, 72 k-points, bands at 4 k-points): 20 s on 4 vCPUs (Intel Xeon).", "Our DFT code, r²SCAN DFPT Γ-point phonons, permittivity and Born charges with their ground state (11 atoms, 100 k-points, further k-points of its own for the field's response): 2.2 min on 16 vCPUs (Intel Xeon).", "pydefect, finite-size charge corrections, 15 runs: 2 to 4 s each on 4 vCPUs, summing to 36 s.", "Its runs, timed or not, include those on the perfect crystal, and the semilocal search for the defect's structures."]}}